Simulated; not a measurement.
{"formula": "NiAl5", "space_group": "P4/mmm", "property": "electric field gradients and quadrupole couplings", "method": {"name": "r²SCAN", "program": "our DFT code", "known_error": "In our tests on 74 crystals, 83 quadrupole couplings of various elements lay typically 10% from the measured ones, and within 25% four times in five, though small ones can be far off."}, "notes": ["The gradients are for atoms at rest. Vzz is the tensor's principal value of largest size. A coupling is the size of eQVzz/h, for the isotope's tabulated quadrupole moment Q (Stone, IAEA, INDC(NDS)-0833, 2021). A site's number counts its element's sites in the structure's order.", "The gradient at Ni is less sure than the known error says. In our repeats of gradients over 0.3 × 10²¹ V/m² that passed our other checks, our DFT code's and VASP's sizes differed by over a quarter at 17 of 48 sites of Ni and 12 of 44 of Ir, against 4% of all others."], "caution": "Some of these results are doubtful; see the notes after them.", "values": {"sites": {"Ni": {"Vzz_1e21_V_per_m2": 0.48, "asymmetry": 0.0, "isotope": "61Ni", "quadrupole_coupling_size_MHz": 1.88, "highest_NQR_line_MHz": 0.942}, "Al1": {"Vzz_1e21_V_per_m2": 0.11, "asymmetry": 0.0, "Vzz_axis": "along c", "isotope": "27Al", "quadrupole_coupling_size_MHz": 0.378, "highest_NQR_line_MHz": 0.113}, "Al2": {"Vzz_1e21_V_per_m2": 0.32, "asymmetry": 0.0, "Vzz_axis": "along c", "isotope": "27Al", "quadrupole_coupling_size_MHz": 1.14, "highest_NQR_line_MHz": 0.341}, "Al3": {"Vzz_1e21_V_per_m2": 0.01}}}, "structure": {"cell": {"a": 2.787, "c": 11.246}, "sites": [["Ni", "1a", 0, 0, 0], ["Al", "1d", 0.5, 0.5, 0.5], ["Al", "2g", 0, 0, 0.3175], ["Al", "2h", 0.5, 0.5, 0.1343]], "relaxed_in": "r²SCAN", "starting_structure": "a calculated one from the Alexandria database"}, "ground_state": {"method": "r²SCAN", "program": "our DFT code", "energy_above_hull_meV_per_atom": 65, "magnetic_order": "none"}, "notes_on_the_results": {"notes": ["At Al1, a coarser mesh of k-points changes the gradient by 10%.", "At Al2, a coarser mesh of k-points changes the gradient by 7%.", "At Al3, a coarser mesh of k-points changes the gradient by 220%.", "By Löwdin's projections, Al1's p orbital along the axis of Vzz holds 0.68 electrons, and the two across it 0.68 each on average; Al2's p orbital along the axis of Vzz holds 0.68 electrons, and the two across it 0.69 each on average; Al3's p orbital along the axis of Vzz holds 0.78 electrons, and the two across it 0.76 each on average. These counts move charge from anions to cations, so they compare only between sites with like neighbours, and to about 0.03 electron. In our tests an imbalance of under 0.2 electron followed the gradient poorly.", "At Ni, a coarser mesh of k-points may change the gradient by up to a quarter, or by 0.04 × 10²¹ V/m² where it is small.", "At Al3 the asymmetry comes out as 0.00, with Vzz along c, and 27Al's coupling and highest NQR line as 0.048 and 0.014 MHz. Only Vzz is given as a value, and it shows only that the gradient is near zero, since in a metal so small a one may be mostly the k-mesh's noise.", "The remaining notes are on the crystal's structure and ground state.", "Another structure of this formula, one built by analogy with a form of NiGa₅, in space group I4/mcm, lies 39 meV per atom below the crystal."]}, "run_times": {"this_property": ["Our DFT code, r²SCAN single point with electric field gradients (6 atoms, 4,410 k-points): 10 s on 16 vCPUs (Intel Xeon).", "Our DFT code, r²SCAN single point with electric field gradients (6 atoms, 2,048 k-points): 15 s on 4 vCPUs (Intel Xeon).", "Our DFT code, r²SCAN single point (6 atoms, 972 k-points): 14 s on 4 vCPUs (Intel Xeon).", "Together these used 4.6 vCPU-minutes."]}}